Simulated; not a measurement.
{"formula": "CeTcMnSi2", "space_group": "I-4m2", "property": "plasma frequency and Fermi velocity", "method": {"name": "r²SCAN", "program": "The DFT code and BoltzTraP2 26.3.1", "known_error": "In our tests on 28 metals, its plasma frequencies missed the measured ones by 13% in the median and were mostly too high, most of all in the magnets Fe and FeSn, at 1.7 and 2.6 times the measured."}, "notes": ["BoltzTraP2 interpolated the bands from 210 irreducible k-points. The sums over the Fermi surface are at 300 K, without spin–orbit coupling. The plasma frequency is Drude's, unscreened. All electrons are taken to have one mean free path λ, which isn't calculated. Correlations that make electrons heavier are left out.", "These are the figures of the magnetic order that is given, and can change much with that order.", "Where Ce's 4f states lie at the Fermi level, their correlation can make the real velocity and plasma frequency far lower.", "The remaining notes are on the crystal's structure and ground state.", "r²SCAN leaves the 4f electron of trivalent Ce at the Fermi level, which can make an insulator a metal. A partly filled 4f shell has several states in r²SCAN, and a calculation can end in one that is up to 0.1 eV per atom above the lowest.", "r²SCAN can give a metal moments that are too large, or that the real one lacks, and can choose the wrong order."], "values": {"plasma_frequency_eV": 2.27, "rms_fermi_velocity_1e5_m_per_s": 2.61, "resistivity_times_mean_free_path_1e-16_ohm_m2": 28.4, "spin_polarisation_of_current_percent": -13}, "structure": {"cell": {"a": 4.054, "c": 10.505}, "sites": [["Ce", "2a", 0, 0, 0], ["Tc", "2c", 0, 0.5, 0.25], ["Mn", "2d", 0, 0.5, 0.75], ["Si", "4e", 0, 0, 0.3793]], "relaxed_in": "r²SCAN", "starting_structure": "a calculated one from the Alexandria database"}, "ground_state": {"method": "r²SCAN", "program": "dft", "energy_above_hull_meV_per_atom": 0, "magnetic_order": "ferromagnetic"}, "notes_on_the_results": {"notes": ["The resistivity times λ is 29.6 × 10⁻¹⁶ Ω m² in the ab plane and 26.1 along c, with a harmonic mean of 28.4.", "The mean plasma frequency is 1.50 eV for the majority spin and 1.70 eV for the minority spin, which add in squares. In these sums the two spins have 0.21 and 0.29 states per eV and atom, with root-mean-square velocities of 2.65 and 2.58 × 10⁵ m/s. With one relaxation time, the current's spin polarisation is 13%, in favour of the minority spin."]}, "run_times": {"this_property": ["r²SCAN single point with band energies (5 atoms, 972 k-points, bands at 89 k-points, spin-polarised): 42 s on 4 vCPUs (Intel Xeon).", "r²SCAN single point with band energies, 2 runs (5 atoms, 972 k-points, spin-polarised): 16 s (bands at 210 k-points) and 24 s (bands at 320 k-points) on 16 vCPUs (Intel Xeon).", "BoltzTraP2, band interpolation and Boltzmann transport, 2 runs (5 atoms, 10 bands): 5 s (89 irreducible k-points) and 5 s (210 irreducible k-points) on 4 vCPUs (Intel Xeon).", "Together these used 14 vCPU-minutes."]}}